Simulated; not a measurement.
{"formula": "LaCuAl4Ge2", "space_group": "R-3m", "property": "relaxed structure and formation energy", "method": {"name": "r²SCAN", "program": "dft", "known_error": "On alloys and other crystals with few anions or none in our tests, it missed measured formation enthalpies by 0.05 eV per atom and volumes by 1.5% on average. Its competing phases and elements may have used one too. Put on one zero, their energies agreed within 0.13 meV per atom in nine of ten, but about one magnetic run in fifty ended in another state."}, "notes": ["A learned potential took the relaxation's first steps, and DFT finished it. No distortion of lower symmetry was looked for, except any that an order of spins or orbitals brings, so the crystal may be unstable against one.", "The hull is built from a list of measured and predicted phases of these elements, in the same method. Most of those were relaxed by a learned potential and then loosely by DFT, which in a few left the potential's cell as it was.", "In our tests the cohesive energies of 22 transition metals missed by 0.4 eV per atom on average, and a compound carries its elements' errors in proportion.", "The states at the Fermi level are averaged over about 0.1 eV.", "A label such as Al1 counts that element's sites, in the structure's order.", "The formation energy is relative to double hcp La, fcc Cu, fcc Al and diamond Ge.", "Our list of phases has no other structure of this formula, so none was compared."], "structure": {"cell": {"a": 4.164, "c": 31.651}, "sites": [["La", "3a", 0, 0, 0], ["Cu", "3b", 0, 0, 0.5], ["Al", "6c", 0, 0, 0.1888], ["Al", "6c", 0, 0, 0.4226], ["Ge", "6c", 0, 0, 0.2724]], "relaxed_in": "r²SCAN", "before_relaxation": {"source": "a guess, made by putting other elements into another crystal's structure, and relaxing or resizing it with learned potentials", "space_group": "R-3m", "cell": {"a": 4.169, "c": 31.762}, "sites": [["La", "3a", 0, 0, 0], ["Cu", "3b", 0, 0, 0.5], ["Al", "6c", 0, 0, 0.1893], ["Al", "6c", 0, 0, 0.4222], ["Ge", "6c", 0, 0, 0.2719]]}}, "values": {"formation_energy_eV_per_atom": -0.443, "energy_above_hull_meV_per_atom": 0, "cohesive_energy_eV_per_atom": 4.19, "band_gap_eV": 0.0, "states_at_fermi_level_per_eV_per_atom": 0.18, "unenhanced_sommerfeld_coefficient_mJ_per_K2_per_mol_of_atoms": 0.43, "density_g_per_cm3": 4.78, "volume_Å3_per_atom": 19.8, "magnetic_order": "none", "dimensions_of_bonding": 3, "is_polar": false, "nearest_neighbours_Å": {"Cu–Al": 2.45, "Al–Ge": 2.57, "La–Ge": 3.08}, "neighbours": {"La": "6 Ge at 3.08 Å [octahedron, angles 85 to 95°]", "Cu": "8 Al (2 at 2.45 and 6 at 2.50 Å) [cube]", "Al1": "3 Cu at 2.50 Å, 1 Ge at 2.64 Å and 6 Al (3 at 2.78 and 3 at 2.97 Å)", "Al2": "1 Cu at 2.45 Å, 3 Ge at 2.57 Å and 3 Al at 2.97 Å", "Ge": "4 Al (3 at 2.57 and 1 at 2.64 Å) and 3 La at 3.08 Å"}, "shortest_distances_of_other_pairs_Å": {"La–Al": 3.71}, "lowest_mixture_of_other_formulas": [{"formula": "LaAl2Ge2", "space_group": "P-3m1", "share_of_atoms": 0.625, "formation_energy_eV_per_atom": -0.549, "structure_is_from": "the Materials Project"}, {"formula": "CuAl2", "space_group": "Fm-3m", "share_of_atoms": 0.375, "formation_energy_eV_per_atom": -0.211, "structure_is_from": "the Materials Project"}], "energy_above_that_mixture_meV_per_atom": -21}, "notes_on_the_results": {"notes": ["The relaxed crystal is itself among the listed phases, one built by analogy with a form of NdAuAl₄Ge₂.", "No lower state came from starting with parallel or opposed spins.", "Its electrons could fill whole bands, but these overlap the next by at least 1.30 eV."]}, "run_times": {"relaxation_and_ground_state": ["The learned potential PET-MAD, first guess at the structure, which DFT may not use (8 atoms): 17 s on 4 vCPUs (AMD EPYC).", "r²SCAN single point, 6 runs (8 atoms): from 8 s (392 k-points, light settings) to 13 s (338 k-points, spin-polarised, light settings) on 4 vCPUs (AMD EPYC), summing to 66 s.", "r²SCAN single point, 3 runs (16 atoms, spin-polarised, light settings): from 10 s (169 k-points) to 19 s (196 k-points) on 16 vCPUs (AMD EPYC), summing to 46 s.", "r²SCAN relaxation (8 atoms, 338 k-points, 6 steps): 11 s on 16 vCPUs (AMD EPYC).", "r²SCAN single point with band energies (8 atoms, 392 k-points, bands at 180 k-points): 10 s on 16 vCPUs (AMD EPYC).", "Together these used 23 vCPU-minutes."]}}